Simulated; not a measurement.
{"formula": "NaCeIn2I6", "space_group": "R3", "property": "orbital make-up of the electronic states", "method": {"name": "r²SCAN+U (U = 1 eV on Ce), with Löwdin's projections of the states", "program": "dft", "known_error": "We haven't tested it with a U on an f shell, and without a U another choice of orbitals often changes a share by 10 to 60% of itself, and typically moves a centre by 0.1 eV, or by 0.3 for an early metal's d and 0.7 for a metal's p."}, "notes": ["The DFT code projects the states on free atoms' orbitals, made orthogonal by Löwdin's method, and our own script averages over energy, so counts and shares are approximate.", "A shell's centre is the mean energy of the middle 80% of its filled states, over all its element's atoms, and its marks are the means around their 10% and 90% points. Its count includes its share of the bonds, so a formally empty shell has one too.", "Energies are from the valence-band top, and states are counted down to −12 eV, or −17 for Ce 5d, In 5s, In 5p and I 5p. A shell may have gaps between its marks, so its centre is a mean and needn't be a level. Weight in a distant band can pull a mark far out, and the centre too.", "The U lowers the filled states of the shell that it acts on and raises the empty ones, so these figures depend on its size.", "The shares of the highest filled and the lowest empty state are means over any states that are degenerate with them. Those within 0.3 eV can differ, since a flatter band nearby can outweigh that state.", "The rest of the states lies in shells that aren't named, such as most elements' outer s, or in no orbital, as between the atoms. Most metals' empty p shells aren't projected on, so their neighbours' counts and shares take in part of that weight.", "The d shell of Ce is wide enough to take in part of the neighbours' states, so its weight in the filled states can be too high.", "These states are calculated without spin–orbit coupling, which would split Ce 4f, I 5p and In 5p.", "The remaining notes are on the crystal's structure and ground state.", "The ground state leaves out spin–orbit coupling, which may narrow its gap.", "In our tests on UO₂, CeO₂ and CeF₃, the gap in r²SCAN+U was about 1 to 3 eV too narrow (against the measured gaps in Chen and Kaltsoyannis, J. Phys. Chem. C 126, 11426, 2022; Lukens et al., Chemical Science, 2023; and Itoh et al., Journal of Luminescence, 2009).", "r²SCAN+U can choose the wrong magnetic order, or give one to a crystal that really has none."], "caution": "The crystal's structure or ground state is in some doubt; see the notes after the results.", "structure": {"cell": {"a": 8.522, "c": 21.514}, "sites": [["Na", "3a", 0, 0, 0], ["Ce", "3a", 0, 0, 0.495], ["In", "3a", 0, 0, 0.2918], ["In", "3a", 0, 0, 0.7972], ["I", "9b", 0.067, 0.3404, 0.5722], ["I", "9b", 0.0642, 0.7084, 0.0707]], "relaxed_in": "r²SCAN+U (U = 1 eV on Ce)", "starting_structure": "a calculated one from the Alexandria database"}, "values": {"filled_shells": {"Ce 5d": {"electrons_per_atom": 1.7, "centre_eV": null, "lower_mark_eV": null, "upper_mark_eV": -1.1}, "Ce 4f": {"electrons_per_atom": 1.2, "centre_eV": -0.31, "lower_mark_eV": -1.2, "upper_mark_eV": -0.2}, "In 5s": {"electrons_per_atom": 2.0, "centre_eV": -2.54, "lower_mark_eV": -4.1, "upper_mark_eV": -0.2}, "In 5p": {"electrons_per_atom": 0.9, "centre_eV": null, "lower_mark_eV": null, "upper_mark_eV": -1.3}, "I 5p": {"electrons_per_atom": 5.3, "centre_eV": -1.79, "lower_mark_eV": -2.9, "upper_mark_eV": -0.9}}, "shares_within_0.3_eV_of_the_valence_band_top_percent": {"I 5p": 41, "Ce 4f": 30, "In 5s": 25, "Ce 5d": 2, "In 5p": 1, "the rest": 1}, "shares_within_0.3_eV_of_the_conduction_band_bottom_percent": {"Ce 4f": 96, "I 5p": 3, "the rest": 1}, "shares_of_the_highest_filled_state_percent": {"I 5p": 54, "In 5s": 38, "In 5p": 3, "Ce 5d": 3, "Ce 4f": 1, "the rest": 1}, "shares_of_the_lowest_empty_state_percent": {"Ce 4f": 96, "I 5p": 2, "the rest": 1}, "other_spins_edge_below_the_valence_band_top_eV": 0.0, "other_spins_edge_above_the_conduction_band_bottom_eV": 0.89, "top_and_bottom_have_opposite_spins": true}, "ground_state": {"method": "r²SCAN+U", "program": "dft", "energy_above_hull_meV_per_atom": 31, "magnetic_order": "ferromagnetic", "kind_of_order_is_decided_in_this_method": false}, "notes_on_the_results": {"notes": ["Part of Ce 5d lies far down, among the s bands, which pull its lower mark down to −10.4 eV, and can pull its centre too, which comes out at −2.90 eV, so neither is given as a value.", "Part of In 5p lies far down, among the s bands, which pull its lower mark down to −11.9 eV, and can pull its centre too, which comes out at −3.21 eV, so neither is given as a value.", "The remaining notes are on the crystal's structure and ground state.", "The magnetic order is undecided, since the lowest states are too close to rank with confidence. The spins lie 8.5 Å or more apart and hardly couple, so they would be paramagnetic at all but the lowest temperatures.", "The electrons with a U may settle in several states, and this is the lowest that a search found in this cell."]}, "run_times": {"this_property": ["r²SCAN+U single point with density of states, 2 runs (10 atoms, 8×8×8 k-mesh for the density of states, spin-polarised): 75 s (4×4×4 k-mesh) and 2.1 min (5×5×5 k-mesh) on 16 vCPUs (AMD EPYC)."]}}